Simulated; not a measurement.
{"formula": "Ti2WO6", "space_group": "C2/m", "property": "pair of antisites", "of": {"defect": "Ti and W on each other's sites", "charge": 0}, "method": {"name": "r²SCAN+U (U = 1.4 eV on Ti and 3 eV on W) supercell, relaxed in a fixed cell", "program": "dft", "known_error": "It wasn't checked against measurement; in our tests larger cells changed it by up to 0.52 eV, and may change it by more where the two atoms aren't neighbours or leave their sites."}, "notes": ["Two nearby atoms of unlike elements, from among Ti and W, were exchanged in a ferromagnetic supercell of 72 atoms that repeats every 10.0 Å, and all atoms were relaxed in the fixed cell.", "Only the neutral defect was calculated, though in a crystal with a gap a charged one may cost less.", "The values leave out spin–orbit coupling.", "The remaining notes are on the crystal's structure and ground state.", "The gap in r²SCAN+U may be too narrow, but a U on Mo or W can also open a gap in a crystal that is really a metal.", "The magnetic orders were compared without spin–orbit coupling, which is strong on W, and can change which is lowest.", "r²SCAN+U can choose the wrong magnetic order, or give one to a crystal that really has none.", "With a U, an order of the d orbitals can distort a crystal far more than it really does."], "caution": "Some of these results are doubtful; see the notes after them.", "structure": {"cell": {"a": 5.029, "b": 8.639, "c": 4.423, "beta": 90.74}, "sites": [["Ti", "4g", 0, 0.3354, 0], ["W", "2c", 0, 0, 0.5], ["O", "4i", 0.3442, 0, 0.2352], ["O", "8j", 0.166, 0.1675, 0.7626]], "relaxed_in": "r²SCAN+U (U = 1.4 eV on Ti and 3 eV on W)", "starting_structure": "a calculated one from the Alexandria database"}, "values": {"energy_to_exchange_two_nearby_atoms_eV": 0.47}, "ground_state": {"method": "r²SCAN+U", "program": "dft", "energy_above_hull_meV_per_atom": 56, "magnetic_order": "ferromagnetic"}, "notes_on_the_results": {"notes": ["The cheapest pair is Ti–W (3.66 Å), whose exchange takes 0.47 eV.", "The mean distance to the atoms that were nearest to each site goes from 1.96 to 2.01 Å with W on Ti's site (6 O) and from 2.05 to 2.01 Å with Ti on W's site (6 O).", "The exchanged atoms' moments: W +0.8 μB, against +0.9 on its own site. Each is counted in a sphere whose size follows the atom's shortest bond, so part of a change can come from that. The crystal's gap in r²SCAN+U is 0.43 eV, and the swap leaves no level deep in it, and no free electrons or holes.", "With a U, electrons can settle in several states. Those beside the swap weren't fully searched, and no start moved an electron between atoms, so a lower state may have been missed.", "A learned potential (PET-OMat) gave DFT its first guesses, and found no other low minimum by pushing the atoms around this pair, leaving aside any in which it goes back. Also relaxed: Ti–W (3.62 Å), 0.01 eV higher; Ti–W (3.64 Å), 0.03 eV higher.", "The remaining notes are on the crystal's structure and ground state.", "The crystal's structure is within 0.1 Å of space group P-31m.", "The crystal's relaxation began in space group P-31m with 9 atoms in the primitive cell, and didn't keep that symmetry.", "The gap depends on the magnetic order: on the k-points of the final runs in r²SCAN+U, an order with opposed spins at +1.7 meV per W has a gap about 0.5 eV wider than the given order's."]}, "run_times": {"this_property": ["The learned potential PET-OMat, relaxations of a supercell with an antisite pair (72 atoms, 3 defect positions): 54 s on 16 vCPUs (AMD EPYC).", "r²SCAN+U relaxation in a fixed cell, 4 runs (72 atoms, 3×3×3 k-mesh, spin-polarised): from 5.5 min (6 steps) to 10 min (9 steps) on 16 vCPUs (Intel Xeon), summing to 32 min.", "r²SCAN+U single point, 12 runs (72 atoms, spin-polarised): from 2.6 min (3×3×3 k-mesh) to 6.1 min (4×4×4 k-mesh) on 16 vCPUs (Intel Xeon), summing to 49 min.", "r²SCAN+U single point, 2 runs (9 atoms, spin-polarised): 15 s (216 k-points) and 96 s (512 k-points) on 4 vCPUs (Intel Xeon).", "Together these used 22 vCPU-hours.", "Its runs, timed or not, include those on the perfect crystal."]}}